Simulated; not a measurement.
{"formula": "Ge3O4", "space_group": "P4_2/mbc", "property": "point defect", "of": {"defect": "interstitial H"}, "method": {"name": "HSE06 supercell at one k-point, with the atoms held where r²SCAN left them after a search in PBEsol, and corrected for its size", "program": "VASP 6.6.1, with our DFT code for the band gap and the permittivities, and pydefect 0.10.1 for the correction", "known_error": "Hydrogen's levels were 0.09 eV from measured ones on average in eight semiconductors, though in wide gaps it came out deep where a shallow state is also seen."}, "notes": ["Charges from +1 to −1 were calculated, in a supercell of 56 atoms whose images lie 9.8 Å apart. There, at one mean-value k-point, away from Γ, VASP relaxed 14 defect structures with PBEsol, and then, with r²SCAN, the best at each charge that the defect held. A relaxation stops, often at its first step in the second functional, once it is predicted to gain under 4 meV more in the first or 8 meV in the second, and that gain is counted. One that runs out of steps may have up to 50 meV left. The size correction (after Kumagai and Oba) uses a static permittivity of 12.1 to 15.7 by axis.", "Only its likeliest places were calculated, so a lower one may have been missed. Only the nearest neighbours are listed, so longer bonds may be left out.", "The remaining notes are on the crystal's structure and ground state.", "The gap in r²SCAN is typically 20 to 30% too narrow, by our tests."], "caution": "Some of these results are doubtful; see the notes after them.", "values": {"host_band_gap_eV": 3.18, "stable_charges": [1, -1], "transition_levels": [{"charges": "+1/-1", "above_valence_band_eV": 2.03, "below_conduction_band_eV": 1.15}]}, "structure": {"cell": {"a": 8.042, "c": 5.641}, "sites": [["Ge", "4d", 0, 0.5, 0.25], ["Ge", "8h", 0.148, 0.1674, 0], ["O", "8g", 0.3317, 0.8317, 0.25], ["O", "8h", 0.1023, 0.6203, 0]], "relaxed_in": "r²SCAN", "starting_structure": "a guess, made by putting other elements into another crystal's structure, and relaxing or resizing it with learned potentials"}, "ground_state": {"method": "r²SCAN", "program": "our DFT code", "energy_above_hull_meV_per_atom": 100, "magnetic_order": "none"}, "notes_on_the_results": {"notes": ["VASP then ran HSE06 on three of the defect's structures and on the perfect cell, with the atoms held. Those are the states that were stable in r²SCAN or might become so, and the hybrid hasn't tested any other charge. The valence-band top is the perfect cell's highest level, moved by r²SCAN's step from its k-point to the true top, and the gap of 3.2 eV is HSE06's by our DFT code.", "As the Fermi level rises through the gap, the defect's charge goes from +1 to −1. (+1/−1) lies 2.03 eV above the valence-band top and 1.15 eV below the conduction-band bottom. It takes more than one electron at once (negative U), and there the charge 0 lies 0.49 eV higher.", "Counting from the valence-band top, the study from r²SCAN's energies, in the same gap, has (+1/−1) at 1.92 eV.", "At a charge of +1, it has 1 Ge at 1.55 Å. At a charge of −1, it has 2 Ge at 1.71 to 1.94 Å.", "HSE06 often makes so wide a gap too narrow, by a few tenths of an eV or, in the widest, by over 2 eV, so levels may lie further from one edge or both than is given, and one just inside the true gap may be missed.", "The remaining notes are on the crystal's structure and ground state.", "The crystal's relaxation began in space group Pbam with 28 atoms in the primitive cell, and ended within 0.03 Å of the higher symmetry of space group P4_2/mbc.", "Learned potentials relaxed some other structures of this formula and put them higher, and DFT didn't calculate them, so one may still be lower."]}, "run_times": {"this_property": ["Our DFT code, r²SCAN single point (28 atoms, 24 k-points): 12 s on 4 vCPUs (Intel Xeon).", "Our DFT code, HSE06 single point with band energies (28 atoms, 36 k-points, bands at 1 k-point): 1.7 min on 16 vCPUs (Intel Xeon).", "Our DFT code, r²SCAN single point with band energies (28 atoms, 54 k-points, bands at 4 k-points): 13 s on 4 vCPUs (Intel Xeon).", "Our DFT code, r²SCAN DFPT Γ-point phonons, permittivity and Born charges with their ground state (28 atoms, 48 k-points, further k-points of its own for the field's response): 97 s on 16 vCPUs (AMD EPYC).", "pydefect, finite-size charge corrections, 16 runs: 2 to 3 s each on 4 vCPUs (AMD EPYC), summing to 37 s.", "Its runs, timed or not, include those on the perfect crystal, and the semilocal search for the defect's structures."]}}